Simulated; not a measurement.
{"formula": "YCuOSe", "space_group": "P4/nmm", "property": "point defect", "of": {"defect": "N on O's site"}, "method": {"name": "HSE06 supercell at one k-point, with the atoms held where r²SCAN left them after a search in PBEsol, and corrected for its size", "program": "VASP 6.6.1, with our DFT code for the band gap and the permittivities, and pydefect 0.10.1 for the correction"}, "notes": ["Charges from +1 to −1 were calculated, in a supercell of 64 atoms whose images lie 11.0 Å apart. There, at one mean-value k-point, away from Γ, VASP relaxed eight defect structures with PBEsol, and then, with r²SCAN, the best at each charge that the defect held. A relaxation stops, often at its first step in the second functional, once it is predicted to gain under 4 meV more in the first or 8 meV in the second, and that gain is counted. One that runs out of steps may have up to 50 meV left. The size correction (after Kumagai and Oba) uses a static permittivity of 14 to 21 by axis.", "Only the nearest neighbours are listed, so longer bonds may be left out.", "The remaining notes are on the crystal's structure and ground state.", "r²SCAN puts Cu's and Ag's filled d levels too high, so such a compound's gap is typically 0.6 to 1.1 eV too narrow, and can close."], "caution": "Some of these results are doubtful; see the notes after them.", "structure": {"origin_choice": 2, "cell": {"a": 3.872, "c": 8.737}, "sites": [["Y", "2c", 0.25, 0.25, 0.3723], ["Cu", "2a", 0.75, 0.25, 0], ["O", "2b", 0.75, 0.25, 0.5], ["Se", "2c", 0.25, 0.25, 0.8185]], "relaxed_in": "r²SCAN", "starting_structure": "a calculated one from the Materials Cloud three-dimensional crystals database, as copied in the data set Massive Atomic Diversity"}, "values": {"host_band_gap_eV": 2.43, "stable_charges": [0, -1], "transition_levels": [{"charges": "0/-1", "above_valence_band_eV": 0.04, "below_conduction_band_eV": 2.39, "kind": "shallow acceptor"}]}, "ground_state": {"method": "r²SCAN", "program": "our DFT code", "energy_above_hull_meV_per_atom": 13, "magnetic_order": "none"}, "notes_on_the_results": {"notes": ["VASP then ran HSE06 on two of the defect's structures and on the perfect cell, with the atoms held. Those are the states that were stable in r²SCAN or might become so, and the hybrid hasn't tested any other charge. The valence-band top is the perfect cell's highest level, moved by r²SCAN's step from its k-point to the true top, and the gap of 2.4 eV is HSE06's by our DFT code.", "As the Fermi level rises through the gap, the defect's charge goes from 0 to −1. (0/−1) is shallow: no deeper state of its hole was found, and a hydrogen-like model with a calculated band mass of 1.1 free-electron masses binds it by roughly 0.043 eV. No positive state was found to be stable in the gap.", "Counting from the valence-band top, the study from r²SCAN's energies, in the same gap, has (0/−1) shallow, about 0.043 eV from the valence-band top by a hydrogen-like model.", "At a charge of −1, it has 4 Y at 2.18 Å, where O had 4 Y at 2.23 Å.", "In HSE06 some of the charge is in a band at a charge of 0, so that state is left out.", "These further numbers aren't settled. A state at a charge of 0 isn't counted, since some of the charge is in a band. If it is counted, then by HSE06's own states, at 0 and −1, (0/−1) lies 0.19 eV above the valence-band top. The energy of so spread a hole depends on the cell. At its one k-point, the perfect crystal's highest filled level lies 0.08 eV below the valence-band top, and the hole gains up to 0.12 eV by exchange with itself.", "A shallow level's depth isn't the hybrid's own, since the model takes its mass and permittivity from the study in r²SCAN. HSE06 often makes so wide a gap too narrow, by a few tenths of an eV or, in the widest, by over 2 eV, so levels may lie further from one edge or both than is given, and one just inside the true gap may be missed."], "on_the_method": {"known_error": "Only two deep acceptors' levels were checked, which were 0.06 and 0.13 eV deeper than measured."}}, "run_times": {"this_property": ["Our DFT code, r²SCAN single point (8 atoms, 72 k-points): 7 s on 4 vCPUs (AMD EPYC).", "Our DFT code, HSE06 single point with band energies (8 atoms, 72 k-points, bands at 1 k-point): 24 s on 16 vCPUs (AMD EPYC).", "Our DFT code, r²SCAN single point with band energies (8 atoms, 128 k-points, bands at 4 k-points): 8 s on 4 vCPUs (AMD EPYC).", "Our DFT code, r²SCAN DFPT Γ-point phonons, permittivity and Born charges with their ground state (8 atoms, 100 k-points, further k-points of its own for the field's response): 24 s on 16 vCPUs (AMD EPYC).", "pydefect, finite-size charge corrections, 8 runs: 2 s each on 4 vCPUs (AMD EPYC), summing to 16 s.", "Its runs, timed or not, include those on the perfect crystal, and the semilocal search for the defect's structures."]}}